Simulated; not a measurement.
{"formula": "YbHfP2", "space_group": "R-3m", "property": "optical response and colour of a metal", "method": {"name": "r²SCAN", "program": "dft", "known_error": "In our tests on 21 metals, its reflectance near 633 nm missed the measured one by 4 percentage points in the median, but by 19 to 28 in copper, TiN and AuAl₂, and in an earlier test by 38 in VN."}, "notes": ["The spectrum is that of independent particles, without local fields or spin–orbit coupling. The free electrons' damping isn't calculated, but taken as 0.1 eV. The transitions between bands are smeared by 0.1 eV, and their lifetimes, which would smooth peaks and dips, are left out.", "A reflectance is a flat surface's at normal incidence, and the colour is that of its mirror reflection in daylight. They and ε are means over polarisations. The film is free-standing and has that mean ε, and the sunlight is AM1.5G. The sphere is far smaller than the wavelength, and a value for a range is a mean over photon energy.", "Correlation, which makes the electrons of a narrow f band heavier, is left out, so the real plasma energies are probably lower. r²SCAN misplaces the f levels of Yb, so the transitions from or to them are unreliable.", "The lowest plasmon is taken as the first energy at which ε₁ rises through zero with an ε₂ under 2, or under 5 if that zero is sharp. The strongest peak of energy loss can lie far higher. Over 8 eV ε₁ often grazes zero, so the plasmon can be many eV wide, and another zero could have counted. Its energy hasn't been tested against measurement.", "The remaining notes are on the crystal's structure and ground state.", "r²SCAN binds trivalent Yb too weakly, by about 0.6 eV for each Yb atom beyond its usual error, and divalent YbCl₂ by 0.4, in our tests against measurement. It also puts Yb's filled 4f levels too high, which narrows the gap of a compound of divalent Yb or closes it."], "caution": "The crystal's structure or ground state is in some doubt; see the notes after the results.", "structure": {"cell": {"a": 3.799, "c": 19.006}, "sites": [["Yb", "3a", 0, 0, 0], ["Hf", "3b", 0, 0, 0.5], ["P", "6c", 0, 0, 0.2443]], "relaxed_in": "r²SCAN", "starting_structure": "a guess, made by putting other elements into another crystal's structure, and relaxing or resizing it with learned potentials"}, "values": {"unscreened_plasma_energy_of_free_electrons_eV": 2.24, "polarisation_of_plasmon_and_onset": "none, as they are those of the mean ε", "lowest_plasmon_eV": 18.17, "interband_onset_eV": null, "reflectance_percent": {"450 nm": 41, "550 nm": 37, "633 nm": 38, "650 nm": 38}, "permittivity_at_633_nm": {"ε1": 6.0, "ε2": 11}, "interband_ε2": {"0.5 eV": 31, "0.75 eV": 45, "1 eV": 23, "1.25 eV": 14, "1.5 eV": 9.5, "2 eV": 11, "3 eV": 10, "5 eV": 9.7}, "colour_CIELAB": {"L*": 68, "a*": 2, "b*": -4, "C*": 4}, "sunlight_absorbed_by_an_opaque_piece_percent": 56, "daylight_through_a_10_nm_film_percent": 37, "width_of_hyperbolic_range_eV": 0.0, "absorption_of_a_small_sphere_in_water_um2_per_um3": {"400 to 700 nm": 15, "700 to 1350 nm": 8.7}, "mean_interband_ε2_from_800_to_2500_nm": 24}, "ground_state": {"method": "r²SCAN", "program": "dft", "energy_above_hull_meV_per_atom": 0, "magnetic_order": "none"}, "notes_on_the_results": {"notes": ["The free electrons' plasma energy is 2.24 eV (2.2 across c and 2.3 along c). The mean ε₁ first rises through zero at 0.43 eV, but with an ε₂ of 39 that is too damped to count as a plasmon. The lowest zero that is sharp, or has little loss, is the plasmon at 18.17 eV.", "Up to 8 eV, the mean ε₂ of the transitions between bands has local peaks of 45 at 0.7 eV, 13 at 2.7 eV and 9.9 at 5.7 eV. It is already over 1 at 0.3 eV, the lowest energy that is looked at, so no onset is given. A clear window, in which it stays under 1 just above the plasmon, is looked for only where the plasmon lies under 5 eV.", "At 633 nm, depending on the polarisation, it reflects 39% across c and 35% along c, a contrast of 4 points.", "Between 0.5 and 5 eV, a small sphere of it in water absorbs with its most prominent peak at 1.39 eV, where its cross-section for each volume is 12 μm² per μm³ and ε is −0.67 + 8.4i for the polarisation that absorbs most. By 5 eV that cross-section has risen further, to 37. The sphere's plasmon needs ε₁ near −3.5 and a small ε₂.", "From 6.13 eV to 6.60 eV, ε₁ is negative for one polarisation and positive for another, and that is the widest of several such stretches. But to count as hyperbolic it has to be larger in size than ε₂ in both, and no such range is 0.05 eV wide. Within that stretch it comes nearest at 6.36 eV, where ε is −1.5 + 9.5i across c and 0.65 + 8.3i along c.", "The remaining notes are on the crystal's structure and ground state.", "Spin–orbit coupling takes the ground state's density of states at the Fermi level from 0.39 to 0.90 per eV per atom. So large a change may come from a sharp peak, and is then unreliable."]}, "run_times": {"this_property": ["r²SCAN single point with independent-particle optics (4 atoms, 864 k-points, 65 bands, k·p interpolation between the k-points): 79 s on 4 vCPUs (Intel Xeon)."]}}